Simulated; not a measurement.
{"formula": "CsTlSb", "space_group": "P-1", "property": "orbital make-up of the electronic states", "method": {"name": "r²SCAN+rVV10, with Löwdin's projections of the states", "program": "our DFT code", "known_error": "In our tests on 61 crystals, our DFT code and VASP agreed within 0.05 eV on a centre and 1 point on a share nine times in ten, but another choice of orbitals often changes a share by 10 to 60% of itself, and typically moves a centre by 0.1 eV, or by 0.3 for an early metal's d and 0.7 for a metal's p."}, "notes": ["Our DFT code projects the states on free atoms' orbitals, made orthogonal by Löwdin's method, and our own script averages over energy, so counts and shares are approximate.", "A shell's centre is the mean energy of the middle 80% of its filled states, over all its element's atoms, and its marks are the means around their 10% and 90% points. Its count includes its share of the bonds, so a formally empty shell has one too.", "Energies are from the Fermi level, and states are counted down to −17 eV. A shell may have gaps between its marks, so its centre is a mean and needn't be a level. Weight in a distant band can pull a mark far out, and the centre too.", "Densities of states are of both spins, and are converged to about 5%, except beside narrow peaks and in dips. Those at the Fermi level are averaged over about 0.1 eV, so beside a steep edge they take in its tail.", "The empty d shell of Cs isn't projected on, though those of Ca, Sr and Ba are. So the other atoms' figures take in part of that weight, and can read up to about a fifth higher than they would beside one of those three.", "The rest of the states lies in shells that aren't named, such as most elements' outer s, or in no orbital, as between the atoms. Most metals' empty p shells aren't projected on, so their neighbours' counts and shares take in part of that weight.", "These states are calculated without spin–orbit coupling, which would split Cs 5p, Sb 5p and Tl 6p."], "caution": "The crystal's structure or ground state is in some doubt; see the notes after the results.", "values": {"filled_shells": {"Cs 5p": {"electrons_per_atom": 5.9, "centre_eV": -10.03, "lower_mark_eV": -10.4, "upper_mark_eV": -9.7}, "Tl 6s": {"electrons_per_atom": 1.8, "centre_eV": -5.86, "lower_mark_eV": -8.3, "upper_mark_eV": -2.5}, "Tl 6p": {"electrons_per_atom": 1.6, "centre_eV": null, "lower_mark_eV": null, "upper_mark_eV": -0.8}, "Sb 5s": {"electrons_per_atom": 1.7, "centre_eV": -8.8, "lower_mark_eV": -11.2, "upper_mark_eV": -5.9}, "Sb 5p": {"electrons_per_atom": 3.6, "centre_eV": -2.11, "lower_mark_eV": -6.0, "upper_mark_eV": -0.6}}, "states_at_the_fermi_level_per_eV_per_atom": 0.023, "mean_states_per_eV_per_atom_in_ranges_from_the_fermi_level": {"−1.5 to 0 eV": 0.41, "−0.3 to 0 eV": 0.086, "0 to 0.3 eV": 0.028, "0 to 1.5 eV": 0.37}, "shares_at_the_fermi_level_percent": {"Sb 5p": 58, "Tl 6p": 28, "Tl 6s": 2, "Sb 5s": 1, "the rest": 11}, "states_at_the_fermi_level_per_eV_per_atom_of_its_element": {"Tl 6s": 0.001, "Tl 6p": 0.02, "Sb 5s": 0.001, "Sb 5p": 0.04}}, "structure": {"cell": {"a": 4.803, "b": 7.787, "c": 7.754, "alpha": 115.16, "beta": 107.07, "gamma": 92.05}, "sites": [["Cs", "2i", 0.1565, 0.1276, 0.3166], ["Tl", "2i", 0.1307, 0.5845, 0.2614], ["Sb", "2i", 0.4803, 0.6909, 0.0205]], "relaxed_in": "r²SCAN+rVV10", "starting_structure": "a calculated one from the Alexandria database"}, "ground_state": {"method": "r²SCAN+rVV10", "program": "our DFT code", "energy_above_hull_meV_per_atom": 34, "magnetic_order": "none"}, "notes_on_the_results": {"notes": ["Part of Tl 6p lies far down, among the s bands, which pull its lower mark down to −10.1 eV, and can pull its centre too, which comes out at −2.99 eV, so neither is given as a value.", "Within 1.5 eV of the Fermi level the density of states, per eV and atom and averaged over about 0.1 eV, is highest (0.80) at the upper end of that range. Within 1.5 eV of the Fermi level it is lowest (0.015) at +0.05 eV.", "The remaining notes are on the crystal's structure and ground state.", "The crystal lies 34 meV per atom above another structure of this formula, one built by analogy with a form of RbTlSb, in space group C2/m.", "The ground state's bands, in r²SCAN+rVV10, touch or overlap only slightly, and that functional can close a real gap."]}, "run_times": {"this_property": ["Our DFT code, r²SCAN+rVV10 single point with density of states (6 atoms, 240 k-points, 1,500-point k-mesh for the density of states): 74 s on 16 vCPUs (Intel Xeon)."]}}